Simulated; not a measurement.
{"formula": "WO(PO4)", "space_group": "P2_12_12_1", "property": "infrared spectrum", "method": {"name": "r²SCAN+U (U = 3 eV on W), from the harmonic vibrations at Γ and the Born charges, with those charges from Berry phases, and with the electronic permittivity in HSE06", "program": "dft", "known_error": "In our tests of r²SCAN on 200 measured infrared and Raman lines of 41 crystals, half of the frequencies were within 1.6% and nine in ten within 7%, soft ones worst, but no intensity was compared with a measurement; none of those tests was on a magnet."}, "notes": ["In our tests HSE06's electronic permittivity was 5% below the measured one in MnO, and 7 to 25% below PBEsol+U's in four oxides.", "By symmetry, the optical modes are 21A, seen in Raman spectra alone; and 20B1 + 20B2 + 20B3, seen in both Raman and infrared spectra.", "Only a few kinds of bond are examined in naming a mode's motion, so it may also stretch others.", "The magnetic order has less symmetry than the atoms, and the modes are averaged over its domains, so any splitting that it causes is left out.", "The lines are at their harmonic, transverse frequencies. Stability away from Γ wasn't calculated. Intensities are areas, averaged over directions and for a mole of the formula as it's written. A relative one has the largest as 100, and is null where symmetry forbids the line. Brackets give the direction of the field that is absorbed. Only the main shares of the kinetic energy are given.", "The values leave out spin–orbit coupling.", "The remaining notes are on the crystal's structure and ground state.", "The gap in r²SCAN+U may be too narrow, but a U on Mo or W can also open a gap in a crystal that is really a metal.", "The magnetic orders were compared without spin–orbit coupling, which is strong on W, and can change which is lowest.", "r²SCAN+U can choose the wrong magnetic order, or give one to a crystal that really has none.", "A U can give moments to a compound with one d electron that really has none, as it does the metal SrVO₃, and VO₂, whose ions really pair.", "With a U, an order of the d orbitals can distort a crystal far more than it really does."], "caution": "Some of these results are doubtful; see the notes after them.", "structure": {"cell": {"a": 5.197, "b": 6.65, "c": 11.21}, "sites": [["W", "4a", 0.2484, 0.079, 0.0636], ["P", "4a", 0.2343, 0.7201, 0.8433], ["O", "4a", 0.0166, 0.2753, 0.9841], ["O", "4a", 0.0332, 0.1245, 0.6482], ["O", "4a", 0.0648, 0.429, 0.3914], ["O", "4a", 0.2014, 0.2384, 0.2133], ["O", "4a", 0.2457, 0.915, 0.914]], "relaxed_in": "r²SCAN+U (U = 3 eV on W)", "starting_structure": "a calculated one from the Materials Project"}, "values": {"infrared_active_lines": 60, "strongest_line_cm-1": 1054, "its_intensity_km_per_mol": 2048, "total_intensity_km_per_mol": 10810, "highest_polar_longitudinal_frequency_cm-1": 1242, "lines": [{"frequency_cm-1": 43, "symmetry": "B3 (∥ a)", "relative_intensity": 0, "raman_active": true, "kinetic_energy": "O 71%, W 28%", "motion": "turns PO₄ groups"}, {"frequency_cm-1": 61, "symmetry": "A", "relative_intensity": null, "raman_active": true, "kinetic_energy": "W 61%, O 29%"}, {"frequency_cm-1": 72, "symmetry": "B2 (∥ b)", "relative_intensity": 0, "raman_active": true, "kinetic_energy": "O 87%", "motion": "turns PO₄ groups"}, {"frequency_cm-1": 76, "symmetry": "B1 (∥ c)", "relative_intensity": 0, "raman_active": true, "kinetic_energy": "W 66%, O 28%"}, {"frequency_cm-1": 112, "symmetry": "A", "relative_intensity": null, "raman_active": true, "kinetic_energy": "W 52%, O 44%"}, {"frequency_cm-1": 123, "symmetry": "B1 (∥ c)", "relative_intensity": 0, "raman_active": true, "kinetic_energy": "O 89%", "motion": "turns PO₄ groups"}, {"frequency_cm-1": 134, "symmetry": "B3 (∥ a)", "relative_intensity": 1, "raman_active": true, "kinetic_energy": "O 72%, W 17%"}, {"frequency_cm-1": 134, "symmetry": "B2 (∥ b)", "relative_intensity": 0, "raman_active": true, "kinetic_energy": "O 51%, W 45%"}, {"frequency_cm-1": 145, "symmetry": "A", "relative_intensity": null, "raman_active": true, "kinetic_energy": "O 47%, W 37%, P 16%"}, {"frequency_cm-1": 157, "symmetry": "B1 (∥ c)", "relative_intensity": 0, "raman_active": true, "kinetic_energy": "O 60%, W 23%, P 17%", "motion": "shifts PO₄ groups"}, {"frequency_cm-1": 164, "symmetry": "A", "relative_intensity": null, "raman_active": true, "kinetic_energy": "O 77%, W 19%"}, {"frequency_cm-1": 176, "symmetry": "B3 (∥ a)", "relative_intensity": 6, "raman_active": true, "kinetic_energy": "W 64%, O 34%"}, {"frequency_cm-1": 178, "symmetry": "A", "relative_intensity": null, "raman_active": true, "kinetic_energy": "O 49%, W 46%"}, {"frequency_cm-1": 184, "symmetry": "B2 (∥ b)", "relative_intensity": 0, "raman_active": true, "kinetic_energy": "O 47%, W 42%"}, {"frequency_cm-1": 193, "symmetry": "B3 (∥ a)", "relative_intensity": 0, "raman_active": true, "kinetic_energy": "O 83%", "motion": "turns PO₄ groups"}, {"frequency_cm-1": 200, "symmetry": "A", "relative_intensity": null, "raman_active": true, "kinetic_energy": "O 93%", "motion": "turns PO₄ groups"}, {"frequency_cm-1": 206, "symmetry": "B1 (∥ c)", "relative_intensity": 0, "raman_active": true, "kinetic_energy": "O 91%", "motion": "turns PO₄ groups"}, {"frequency_cm-1": 209, "symmetry": "A", "relative_intensity": null, "raman_active": true, "kinetic_energy": "O 87%"}, {"frequency_cm-1": 217, "symmetry": "B3 (∥ a)", "relative_intensity": 2, "raman_active": true, "kinetic_energy": "O 74%, W 18%"}, {"frequency_cm-1": 223, "symmetry": "B1 (∥ c)", "relative_intensity": 0, "raman_active": true, "kinetic_energy": "O 68%, W 28%"}, {"frequency_cm-1": 226, "symmetry": "B2 (∥ b)", "relative_intensity": 0, "raman_active": true, "kinetic_energy": "O 75%, W 17%"}, {"frequency_cm-1": 233, "symmetry": "B2 (∥ b)", "relative_intensity": 8, "raman_active": true, "kinetic_energy": "O 70%, W 20%"}, {"frequency_cm-1": 241, "symmetry": "B2 (∥ b)", "relative_intensity": 0, "raman_active": true, "kinetic_energy": "O 55%, W 37%"}, {"frequency_cm-1": 247, "symmetry": "B3 (∥ a)", "relative_intensity": 14, "raman_active": true, "kinetic_energy": "O 74%, W 20%"}, {"frequency_cm-1": 259, "symmetry": "A", "relative_intensity": null, "raman_active": true, "kinetic_energy": "O 75%, W 18%"}, {"frequency_cm-1": 265, "symmetry": "B1 (∥ c)", "relative_intensity": 1, "raman_active": true, "kinetic_energy": "O 63%, W 30%"}, {"frequency_cm-1": 273, "symmetry": "B2 (∥ b)", "relative_intensity": 0, "raman_active": true, "kinetic_energy": "O 79%, W 16%", "motion": "turns PO₄ groups"}, {"frequency_cm-1": 274, "symmetry": "B3 (∥ a)", "relative_intensity": 0, "raman_active": true, "kinetic_energy": "O 73%, W 19%"}, {"frequency_cm-1": 280, "symmetry": "B1 (∥ c)", "relative_intensity": 0, "raman_active": true, "kinetic_energy": "O 75%, W 19%"}, {"frequency_cm-1": 283, "symmetry": "A", "relative_intensity": null, "raman_active": true, "kinetic_energy": "O 78%, W 17%"}, {"frequency_cm-1": 293, "symmetry": "B3 (∥ a)", "relative_intensity": 5, "raman_active": true, "kinetic_energy": "O 74%, W 22%"}, {"frequency_cm-1": 297, "symmetry": "B1 (∥ c)", "relative_intensity": 18, "raman_active": true, "kinetic_energy": "O 62%, W 30%"}, {"frequency_cm-1": 305, "symmetry": "B3 (∥ a)", "relative_intensity": 3, "raman_active": true, "kinetic_energy": "O 93%"}, {"frequency_cm-1": 308, "symmetry": "B2 (∥ b)", "relative_intensity": 19, "raman_active": true, "kinetic_energy": "O 76%, W 19%"}, {"frequency_cm-1": 321, "symmetry": "A", "relative_intensity": null, "raman_active": true, "kinetic_energy": "O 87%"}, {"frequency_cm-1": 341, "symmetry": "B3 (∥ a)", "relative_intensity": 0, "raman_active": true, "kinetic_energy": "O 75%"}, {"frequency_cm-1": 348, "symmetry": "B1 (∥ c)", "relative_intensity": 4, "raman_active": true, "kinetic_energy": "O 91%"}, {"frequency_cm-1": 355, "symmetry": "A", "relative_intensity": null, "raman_active": true, "kinetic_energy": "O 76%, W 17%"}, {"frequency_cm-1": 360, "symmetry": "B2 (∥ b)", "relative_intensity": 0, "raman_active": true, "kinetic_energy": "O 96%"}, {"frequency_cm-1": 371, "symmetry": "B2 (∥ b)", "relative_intensity": 3, "raman_active": true, "kinetic_energy": "O 78%"}, {"frequency_cm-1": 372, "symmetry": "A", "relative_intensity": null, "raman_active": true, "kinetic_energy": "O 96%", "motion": "bends PO₄ groups"}, {"frequency_cm-1": 373, "symmetry": "B1 (∥ c)", "relative_intensity": 4, "raman_active": true, "kinetic_energy": "O 92%"}, {"frequency_cm-1": 392, "symmetry": "B3 (∥ a)", "relative_intensity": 0, "raman_active": true, "kinetic_energy": "O 85%"}, {"frequency_cm-1": 397, "symmetry": "B1 (∥ c)", "relative_intensity": 3, "raman_active": true, "kinetic_energy": "O 98%", "motion": "bends PO₄ groups"}, {"frequency_cm-1": 405, "symmetry": "B2 (∥ b)", "relative_intensity": 0, "raman_active": true, "kinetic_energy": "O 98%", "motion": "bends PO₄ groups"}, {"frequency_cm-1": 424, "symmetry": "A", "relative_intensity": null, "raman_active": true, "kinetic_energy": "O 98%", "motion": "bends PO₄ groups"}, {"frequency_cm-1": 430, "symmetry": "B3 (∥ a)", "relative_intensity": 3, "raman_active": true, "kinetic_energy": "O 96%", "motion": "bends PO₄ groups"}, {"frequency_cm-1": 430, "symmetry": "B1 (∥ c)", "relative_intensity": 0, "raman_active": true, "kinetic_energy": "O 94%"}, {"frequency_cm-1": 436, "symmetry": "B2 (∥ b)", "relative_intensity": 0, "raman_active": true, "kinetic_energy": "O 97%"}, {"frequency_cm-1": 572, "symmetry": "B1 (∥ c)", "relative_intensity": 0, "raman_active": true, "kinetic_energy": "O 56%, P 41%", "motion": "bends PO₄ groups"}, {"frequency_cm-1": 576, "symmetry": "A", "relative_intensity": null, "raman_active": true, "kinetic_energy": "O 57%, P 42%", "motion": "bends PO₄ groups"}, {"frequency_cm-1": 578, "symmetry": "B2 (∥ b)", "relative_intensity": 3, "raman_active": true, "kinetic_energy": "O 57%, P 42%", "motion": "bends PO₄ groups"}, {"frequency_cm-1": 580, "symmetry": "B3 (∥ a)", "relative_intensity": 4, "raman_active": true, "kinetic_energy": "O 56%, P 41%", "motion": "bends PO₄ groups"}, {"frequency_cm-1": 588, "symmetry": "B2 (∥ b)", "relative_intensity": 0, "raman_active": true, "kinetic_energy": "O 58%, P 39%", "motion": "bends PO₄ groups"}, {"frequency_cm-1": 588, "symmetry": "A", "relative_intensity": null, "raman_active": true, "kinetic_energy": "O 60%, P 35%", "motion": "bends PO₄ groups"}, {"frequency_cm-1": 590, "symmetry": "B1 (∥ c)", "relative_intensity": 1, "raman_active": true, "kinetic_energy": "O 59%, P 39%", "motion": "bends PO₄ groups"}, {"frequency_cm-1": 596, "symmetry": "B3 (∥ a)", "relative_intensity": 0, "raman_active": true, "kinetic_energy": "O 62%, P 37%", "motion": "bends PO₄ groups"}, {"frequency_cm-1": 600, "symmetry": "A", "relative_intensity": null, "raman_active": true, "kinetic_energy": "O 57%, P 40%", "motion": "bends PO₄ groups"}, {"frequency_cm-1": 604, "symmetry": "B3 (∥ a)", "relative_intensity": 0, "raman_active": true, "kinetic_energy": "O 58%, P 40%", "motion": "bends PO₄ groups"}, {"frequency_cm-1": 608, "symmetry": "B2 (∥ b)", "relative_intensity": 2, "raman_active": true, "kinetic_energy": "O 58%, P 39%", "motion": "bends PO₄ groups"}, {"frequency_cm-1": 615, "symmetry": "B1 (∥ c)", "relative_intensity": 1, "raman_active": true, "kinetic_energy": "O 57%, P 40%", "motion": "bends PO₄ groups"}, {"frequency_cm-1": 783, "symmetry": "A", "relative_intensity": null, "raman_active": true, "kinetic_energy": "O 94%", "motion": "stretches W–O"}, {"frequency_cm-1": 784, "symmetry": "B3 (∥ a)", "relative_intensity": 50, "raman_active": true, "kinetic_energy": "O 95%", "motion": "stretches W–O"}, {"frequency_cm-1": 873, "symmetry": "B1 (∥ c)", "relative_intensity": 15, "raman_active": true, "kinetic_energy": "O 90%", "motion": "stretches W–O"}, {"frequency_cm-1": 887, "symmetry": "B2 (∥ b)", "relative_intensity": 57, "raman_active": true, "kinetic_energy": "O 89%", "motion": "stretches W–O"}, {"frequency_cm-1": 986, "symmetry": "A", "relative_intensity": null, "raman_active": true, "kinetic_energy": "O 68%, P 32%", "motion": "stretches P–O antisymmetrically"}, {"frequency_cm-1": 986, "symmetry": "B3 (∥ a)", "relative_intensity": 89, "raman_active": true, "kinetic_energy": "O 68%, P 32%", "motion": "stretches P–O antisymmetrically"}, {"frequency_cm-1": 995, "symmetry": "B2 (∥ b)", "relative_intensity": 0, "raman_active": true, "kinetic_energy": "O 67%, P 32%", "motion": "stretches P–O antisymmetrically"}, {"frequency_cm-1": 998, "symmetry": "B1 (∥ c)", "relative_intensity": 0, "raman_active": true, "kinetic_energy": "O 67%, P 33%", "motion": "stretches P–O antisymmetrically"}, {"frequency_cm-1": 1039, "symmetry": "A", "relative_intensity": null, "raman_active": true, "kinetic_energy": "O 68%, P 32%", "motion": "stretches P–O antisymmetrically"}, {"frequency_cm-1": 1047, "symmetry": "B2 (∥ b)", "relative_intensity": 38, "raman_active": true, "kinetic_energy": "O 66%, P 34%", "motion": "stretches P–O antisymmetrically"}, {"frequency_cm-1": 1050, "symmetry": "B3 (∥ a)", "relative_intensity": 8, "raman_active": true, "kinetic_energy": "O 66%, P 34%", "motion": "stretches P–O antisymmetrically"}, {"frequency_cm-1": 1052, "symmetry": "A", "relative_intensity": null, "raman_active": true, "kinetic_energy": "O 63%, P 37%", "motion": "stretches P–O antisymmetrically"}, {"frequency_cm-1": 1054, "symmetry": "B1 (∥ c)", "relative_intensity": 100, "raman_active": true, "kinetic_energy": "O 63%, P 37%", "motion": "stretches P–O antisymmetrically"}, {"frequency_cm-1": 1088, "symmetry": "B1 (∥ c)", "relative_intensity": 2, "raman_active": true, "kinetic_energy": "O 98%", "motion": "stretches P–O symmetrically"}, {"frequency_cm-1": 1095, "symmetry": "B3 (∥ a)", "relative_intensity": 0, "raman_active": true, "kinetic_energy": "O 98%", "motion": "stretches P–O symmetrically"}, {"frequency_cm-1": 1104, "symmetry": "B2 (∥ b)", "relative_intensity": 2, "raman_active": true, "kinetic_energy": "O 98%", "motion": "stretches P–O symmetrically"}, {"frequency_cm-1": 1123, "symmetry": "A", "relative_intensity": null, "raman_active": true, "kinetic_energy": "O 97%", "motion": "stretches P–O"}, {"frequency_cm-1": 1126, "symmetry": "B2 (∥ b)", "relative_intensity": 49, "raman_active": true, "kinetic_energy": "O 71%, P 29%", "motion": "stretches P–O antisymmetrically"}, {"frequency_cm-1": 1133, "symmetry": "B1 (∥ c)", "relative_intensity": 10, "raman_active": true, "kinetic_energy": "O 74%, P 26%", "motion": "stretches P–O antisymmetrically"}, {"frequency_cm-1": 1242, "symmetry": "B3 (∥ a)", "relative_intensity": 0, "raman_active": true, "kinetic_energy": "O 66%, P 34%", "motion": "stretches P–O antisymmetrically"}]}, "ground_state": {"method": "r²SCAN+U", "program": "dft", "energy_above_hull_meV_per_atom": 0, "magnetic_order": "ferromagnetic"}, "notes_on_the_results": {"notes": ["The second strongest line, at 986 cm⁻¹, is 89% as strong as the strongest, so a small error could make them change places.", "The Born charges, as means over directions and each element's atoms, are 6.28 for W, 5.16 for P and −2.29 for O. A line's dipole needn't follow from the mean Born charges, since their principal values run from 5.16 to 7.40 for W and from −5.36 to −0.82 for O.", "The remaining notes are on the crystal's structure and ground state.", "The crystal's relaxation began in space group Pnma with 28 atoms in the primitive cell, and didn't keep that symmetry."]}, "run_times": {"this_property": ["r²SCAN+U finite-difference Γ-point phonons with their ground state (28 atoms, 60 k-points, spin-polarised): 30 min on 16 vCPUs (AMD EPYC).", "r²SCAN+U single point with Berry-phase polarisation, 85 runs (28 atoms, 168 k-points, spin-polarised): 44 s to 1.8 min each on 16 vCPUs (AMD EPYC), summing to 1.8 h.", "HSE06 single point (28 atoms, 24 k-points, spin-polarised): 13 min on 16 vCPUs (AMD EPYC).", "HSE06 DFPT permittivity and Born charges with their ground state (28 atoms, 24 k-points, further k-points of its own for the field's response, spin-polarised): 18 min on 32 vCPUs (AMD EPYC).", "Together these used 50 vCPU-hours."]}}